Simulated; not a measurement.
{"formula": "LaZrSb", "space_group": "P4/nmm", "property": "Mössbauer parameters", "of": {"nucleus": "121Sb"}, "method": {"name": "r²SCAN+rVV10", "program": "dft", "known_error": "In our tests its isomer shifts missed 16 measured ones by 0.5 mm/s on average, and its quadrupole couplings missed 83 measured ones of various elements, three of them Sb's, by 10% in the median."}, "notes": ["The parameters are for atoms at rest. Velocities are for the γ ray of 37.13 keV. The coupling is eQVzz, for the ground level's tabulated quadrupole moment Q of −543 mb (Stone, IAEA, INDC(NDS)-0833, 2021).", "The hyperfine field rests on the calculated magnetic order, leaves out its orbital and dipolar parts, and isn't given as a value. At Sb in Pd₂MnSb it was 15% too large (Phys. Rev. C 13, OSTI 7362589).", "The isomer shift is against InSb, from the density at the nucleus by a straight line that is fitted to the measured shifts of 16 sites. In our tests that line put InSb itself at +0.47 mm/s, and not at zero. How well it ranks similar crystals hasn't been tested.", "Spin–orbit coupling is left out, which can move the gradients at and beside Sb. In our tests it moved some heavy elements' by next to nothing, and Bi's in Bi₂Se₃ by over half.", "The gradients are those of the magnetic state, whose order, uneven filling of the orbitals or slight distortion can give a site a gradient or an asymmetry that the structure's symmetry forbids.", "The remaining notes are on the crystal's structure and ground state.", "r²SCAN+rVV10 can give a metal moments that are too large, or that the real one lacks, and can choose the wrong order."], "caution": "The crystal's structure or ground state is in some doubt; see the notes after the results.", "structure": {"origin_choice": 2, "cell": {"a": 4.394, "c": 8.727}, "sites": [["La", "2c", 0.25, 0.25, 0.3567], ["Zr", "2a", 0.75, 0.25, 0], ["Sb", "2c", 0.25, 0.25, 0.7601]], "relaxed_in": "r²SCAN+rVV10", "starting_structure": "a calculated one from the Alexandria database"}, "values": {"sites": {"Sb": {"isomer_shift_mm_per_s": 1.82, "quadrupole_coupling_mm_per_s": -0.55, "Vzz_1e21_V_per_m2": 1.26, "asymmetry": 0, "Vzz_axis": "along c", "contact_hyperfine_field_T": null}}}, "ground_state": {"method": "r²SCAN+rVV10", "program": "dft", "energy_above_hull_meV_per_atom": 34, "magnetic_order": "ferromagnetic", "kind_of_order_is_decided_in_this_method": false}, "notes_on_the_results": {"notes": ["At Sb the calculation gives a contact hyperfine field of −2.9 T, counted as positive along the crystal's net spin moment.", "By Löwdin's projections, Sb's valence shell holds 1.48 s and 3.78 p electrons, of which the p orbital along the axis of Vzz holds 1.28 electrons, and the two across it 1.25 each on average. These counts move charge from anions to cations, so they compare only between sites with like neighbours, and to about 0.03 electron. In our tests an imbalance of under 0.2 electron followed the gradient poorly. In a few test crystals an s electron was worth about −19 mm/s of shift, and a p electron +1.", "The remaining notes are on the crystal's structure and ground state.", "The magnetic order is undecided, since the lowest states are too close to rank with confidence."]}, "run_times": {"this_property": ["r²SCAN+rVV10 single point with electric field gradients, 2 runs (6 atoms, spin-polarised): 39 s (1,152 k-points) and 52 s (2,366 k-points) on 16 vCPUs (AMD EPYC).", "r²SCAN+rVV10 single point (6 atoms, 512 k-points, spin-polarised): 68 s on 4 vCPUs (AMD EPYC).", "Together these used 29 vCPU-minutes."]}}